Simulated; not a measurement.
{"formula": "Sc3TiC2Se2", "space_group": "P3m1", "property": "Bader charges", "method": {"name": "r²SCAN, with Bader's analysis of the density", "program": "our DFT code", "known_error": "In our tests on over 100 crystals, our DFT code's and VASP's mean charges of an element differed by 0.01 e in the median, and by about 0.3 e at most, in perchlorates, where our DFT code's match a calculation with all the electrons."}, "notes": ["Sites are numbered by element in the order of the structure's list, and are given only where an element's atoms differ by 0.05 e or more.", "A Bader charge is not an oxidation state: in a salt it's usually smaller, and in an alloy it also counts how the atoms share the space.", "Our own script averages the atoms' charges, and gives any maximum of the density on a bond between two like atoms of a non-metal or metalloid to those atoms.", "Electrons between the atoms, as in an electride, count as an atom's unless the density has a maximum there."], "structure": {"cell": {"a": 3.436, "c": 12.16}, "sites": [["Sc", "1a", 0, 0, 0], ["Sc", "1a", 0, 0, 0.3076], ["Sc", "1b", "1/3", "2/3", 0.5068], ["Ti", "1b", "1/3", "2/3", 0.8096], ["C", "1c", "2/3", "1/3", 0.4093], ["C", "1c", "2/3", "1/3", 0.8955], ["Se", "1a", 0, 0, 0.6668], ["Se", "1b", "1/3", "2/3", 0.1529]], "relaxed_in": "r²SCAN", "starting_structure": "a calculated one from the Open Quantum Materials Database"}, "values": {"mean_charges_e": {"Sc": 1.72, "Ti": 1.69, "C": -2.14, "Se": -1.28}, "charges_of_unlike_sites_e": {"C1": -2.19, "C2": -2.08, "Se1": -1.24, "Se2": -1.32}, "mean_basin_volumes_Å3": {"Sc": 10.0, "Ti": 9.5, "C": 17.5, "Se": 25.0}}, "ground_state": {"method": "r²SCAN", "program": "our DFT code", "energy_above_hull_meV_per_atom": 98, "magnetic_order": "none"}, "run_times": {"this_property": ["Our DFT code, r²SCAN single point with Bader charges (8 atoms, 784 k-points): 44 s on 4 vCPUs (Intel Xeon)."]}}